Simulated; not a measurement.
{"material": "amorphous Hf₀.₉Sr₀.₁O₁.₁₆N₀.₅ on GaN", "family": "amorphous insulators on GaN and silicon carbide", "design": {"channel": "GaN", "host": "Hf", "guest": "Sr", "share": 0.1, "nitrogen": 0.3}, "what": "one periodic stack of amorphous Hf₀.₉Sr₀.₁O₁.₁₆N₀.₅ and GaN(0001), with two interfaces", "formula": "Ga120Hf36Sr4H18N142O52", "method": "Quenched from the melt with the learned potential PET-MAD, and partly relaxed in r²SCAN with the channel's inner planes held. The barriers use this stack's line-up, HSE06 edges for the channel, and dielectric-dependent PBE0 edges for the vibrating glass. The channel is two mirrored halves, whose backs are capped with hydrogen and face each other across a gap.", "check_against_measurements": {"summary": "Barriers for holes were compared with 18 photoemission values from three groups, mostly of simple oxides on GaN. A change of insulator within one group's values was 0.63 eV off, against 1.03 eV for predicting no change, but among the metal oxides alone it was hardly better than predicting no change. Barriers for electrons failed the same check (1.6 eV off, no better than no change), and oxynitrides, the interface's own dipole and the other properties are unchecked.", "properties": {"barrier for holes": {"bar": "missed, with an error in a change of 0.63 eV, where 0.5 was allowed and predicting no change gives 1.03", "least_change_taken_as_resolved": "0.65 eV"}}, "failed": {"barrier for electrons": "an error in a change of 1.63 eV, against a bar of 0.50 and 1.60 for predicting no change"}}, "known_limit": "Against 12 measured cases on GaN and SiC, ten of this method's conduction edges were within about 0.8 eV, as often high as low. MgO's was about 3 eV too low, and that of an oxide of Al and Ti 1.5 eV too high. So a change in the barrier for electrons between insulators was no better than predicting none.", "caveats": ["By our own rule, a cell is partly crystallised if its cations' strongest Bragg peak is over half a perfect crystal's. Glassy ones have 0.15 to 0.4 of it, and some lie between.", "The hybrid's gaps of these glasses can miss those of real films by about 2 eV either way. Silica's is 9.9 eV against a measured 8.9 (Afanas'ev and Stesmans, 2000), and MgO's barriers on GaN are 2.3 eV for holes and 0.1 for electrons, against a measured 1.2 and 2.8 (Supardan and colleagues, 2019)."], "against_photoemission": "This very pair wasn't compared. In the check's HfO₂ on GaN, the barrier for holes is 0.31 eV above the median of 2 series of measurements (whose values span 1.3 eV). Nitrogen moves the valence edge, and this design may miss by another amount.", "quench_ps": 13.8, "partly_crystallised": false, "strongest_bragg_peak_of_the_cations": 0.369, "barriers_ev": {"electrons": 1.253, "holes": -0.181}, "r2scan_gap_at_one_k_point_ev": 1.788, "largest_force_left_ev_angstrom": 0.084, "structure_from_learned_potential": {"lattice_angstrom": [[9.567, 5.524, 0.0], [-9.567, 5.524, 0.0], [0.0, 0.0, 45.821]], "sites_fractional": [["Ga", 0.0012, 0.4948, 0.6112], ["Ga", 0.1648, 0.8297, 0.6126], ["Ga", 0.9989, 0.995, 0.6167], ["Ga", 0.166, 0.3257, 0.6156], ["Ga", 0.3322, 0.6591, 0.6107], ["Ga", 0.3299, 0.16, 0.6111], ["Ga", 0.4993, 0.4937, 0.6122], ["Ga", 0.6655, 0.8272, 0.6099], ["Ga", 0.5, 0.9938, 0.61], ["Ga", 0.6688, 0.3274, 0.61], ["Ga", 0.8354, 0.6634, 0.612], ["Ga", 0.8366, 0.1609, 0.6134], ["N", 0.1655, 0.6628, 0.5982], ["N", 0.3319, 0.9953, 0.5978], ["N", 0.1639, 0.1612, 0.5994], ["N", 0.3311, 0.4916, 0.5988], ["N", 0.4973, 0.8257, 0.5969], ["N", 0.4996, 0.3266, 0.5984], ["N", 0.6664, 0.6593, 0.5984], ["N", 0.8359, 0.9955, 0.5988], ["N", 0.67, 0.1607, 0.5975], ["N", 0.835, 0.4961, 0.5981], ["N", 0.9997, 0.8321, 0.5989], ["N", 0.0022, 0.3286, 0.5992], ["Ga", 0.1665, 0.6666, 0.5555], ["Ga", 0.3327, 0.9994, 0.5553], ["Ga", 0.1653, 0.1658, 0.5565], ["Ga", 0.3324, 0.4981, 0.5559], ["Ga", 0.4995, 0.8322, 0.5548], ["Ga", 0.4996, 0.3324, 0.5555], ["Ga", 0.6667, 0.6654, 0.5555], ["Ga", 0.835, 0.0001, 0.5561], ["Ga", 0.6678, 0.1658, 0.5552], ["Ga", 0.834, 0.5, 0.5553], ["Ga", 0.0001, 0.8344, 0.5562], ["Ga", 0.0006, 0.3323, 0.5562], ["N", 0.0, 0.5, 0.5417], ["N", 0.1667, 0.8333, 0.5417], ["N", 0.0, 0.0, 0.5417], ["N", 0.1667, 0.3333, 0.5417], ["N", 0.3333, 0.6667, 0.5417], ["N", 0.3333, 0.1667, 0.5417], ["N", 0.5, 0.5, 0.5417], ["N", 0.6667, 0.8333, 0.5417], ["N", 0.5, 0.0, 0.5417], ["N", 0.6667, 0.3333, 0.5417], ["N", 0.8333, 0.6667, 0.5417], ["N", 0.8333, 0.1667, 0.5417], ["Ga", 0.0, 0.5, 0.499], ["Ga", 0.1667, 0.8333, 0.499], ["Ga", 0.0, 0.0, 0.499], ["Ga", 0.1667, 0.3333, 0.499], ["Ga", 0.3333, 0.6667, 0.499], ["Ga", 0.3333, 0.1667, 0.499], ["Ga", 0.5, 0.5, 0.499], ["Ga", 0.6667, 0.8333, 0.499], ["Ga", 0.5, 0.0, 0.499], ["Ga", 0.6667, 0.3333, 0.499], ["Ga", 0.8333, 0.6667, 0.499], ["Ga", 0.8333, 0.1667, 0.499], ["N", 0.1667, 0.6667, 0.485], ["N", 0.3333, 1.0, 0.485], ["N", 0.1667, 0.1667, 0.485], ["N", 0.3333, 0.5, 0.485], ["N", 0.5, 0.8333, 0.485], ["N", 0.5, 0.3333, 0.485], ["N", 0.6667, 0.6667, 0.485], ["N", 0.8333, 1.0, 0.485], ["N", 0.6667, 0.1667, 0.485], ["N", 0.8333, 0.5, 0.485], ["N", 0.0, 0.8333, 0.485], ["N", 1.0, 0.3333, 0.485], ["Ga", 0.1667, 0.6667, 0.4423], ["Ga", 0.3333, 1.0, 0.4423], ["Ga", 0.1667, 0.1667, 0.4423], ["Ga", 0.3333, 0.5, 0.4423], ["Ga", 0.5, 0.8333, 0.4423], ["Ga", 0.5, 0.3333, 0.4423], ["Ga", 0.6667, 0.6667, 0.4423], ["Ga", 0.8333, 1.0, 0.4423], ["Ga", 0.6667, 0.1667, 0.4423], ["Ga", 0.8333, 0.5, 0.4423], ["Ga", 0.0, 0.8333, 0.4423], ["Ga", 1.0, 0.3333, 0.4423], ["N", 0.0, 0.5, 0.4283], ["N", 0.1667, 0.8333, 0.4283], ["N", 0.0, 0.0, 0.4283], ["N", 0.1667, 0.3333, 0.4283], ["N", 0.3333, 0.6667, 0.4283], ["N", 0.3333, 0.1667, 0.4283], ["N", 0.5, 0.5, 0.4283], ["N", 0.6667, 0.8333, 0.4283], ["N", 0.5, 0.0, 0.4283], ["N", 0.6667, 0.3333, 0.4283], ["N", 0.8333, 0.6667, 0.4283], ["N", 0.8333, 0.1667, 0.4283], ["Ga", 0.0, 0.5, 0.3856], ["Ga", 0.1667, 0.8333, 0.3856], ["Ga", 0.0, 0.0, 0.3856], ["Ga", 0.1667, 0.3333, 0.3856], ["Ga", 0.3333, 0.6667, 0.3856], ["Ga", 0.3333, 0.1667, 0.3856], ["Ga", 0.5, 0.5, 0.3856], ["Ga", 0.6667, 0.8333, 0.3856], ["Ga", 0.5, 0.0, 0.3856], ["Ga", 0.6667, 0.3333, 0.3856], ["Ga", 0.8333, 0.6667, 0.3856], ["Ga", 0.8333, 0.1667, 0.3856], ["N", 0.1667, 0.6667, 0.3716], ["N", 0.3333, 1.0, 0.3716], ["N", 0.1667, 0.1667, 0.3716], ["N", 0.3333, 0.5, 0.3716], ["N", 0.5, 0.8333, 0.3716], ["N", 0.5, 0.3333, 0.3716], ["N", 0.6667, 0.6667, 0.3716], ["N", 0.8333, 1.0, 0.3716], ["N", 0.6667, 0.1667, 0.3716], ["N", 0.8333, 0.5, 0.3716], ["N", 0.0, 0.8333, 0.3716], ["N", 1.0, 0.3333, 0.3716], ["H", 0.3333, 1.0, 0.3494], ["H", 0.1667, 0.1667, 0.3494], ["H", 0.3333, 0.5, 0.3494], ["H", 0.5, 0.8333, 0.3494], ["H", 0.6667, 0.6667, 0.3494], ["H", 0.6667, 0.1667, 0.3494], ["H", 0.8333, 0.5, 0.3494], ["H", 0.0, 0.8333, 0.3494], ["H", 1.0, 0.3333, 0.3494], ["Ga", 0.9987, 0.506, 0.0035], ["Ga", 0.1635, 0.8333, 0.9978], ["Ga", 0.9993, 0.0045, 0.0007], ["Ga", 0.1619, 0.3354, 0.0023], ["Ga", 0.3292, 0.6636, 0.997], ["Ga", 0.3323, 0.1722, 0.0075], ["Ga", 0.4962, 0.5081, 0.9965], ["Ga", 0.668, 0.8421, 0.9979], ["Ga", 0.5007, 0.0029, 0.0072], ["Ga", 0.6695, 0.3429, 0.9991], ["Ga", 0.8345, 0.6735, 0.9994], ["Ga", 0.8349, 0.1738, 0.9978], ["N", 0.1707, 0.6725, 0.0141], ["N", 0.332, 0.0028, 0.0134], ["N", 0.1655, 0.1694, 0.0156], ["N", 0.3323, 0.5029, 0.014], ["N", 0.4961, 0.8327, 0.0131], ["N", 0.5004, 0.341, 0.0125], ["N", 0.6627, 0.6725, 0.0127], ["N", 0.8318, 0.0062, 0.0132], ["N", 0.6655, 0.1728, 0.0137], ["N", 0.8308, 0.5056, 0.0153], ["N", 0.0026, 0.8387, 0.0146], ["N", 0.9959, 0.3359, 0.0151], ["Ga", 0.1683, 0.6678, 0.0565], ["Ga", 0.3311, 0.9982, 0.058], ["Ga", 0.1645, 0.1666, 0.0582], ["Ga", 0.3342, 0.501, 0.0563], ["Ga", 0.4995, 0.8304, 0.0568], ["Ga", 0.5026, 0.3372, 0.0568], ["Ga", 0.6664, 0.6675, 0.0556], ["Ga", 0.8326, 0.0005, 0.0561], ["Ga", 0.6691, 0.1696, 0.0571], ["Ga", 0.8332, 0.5015, 0.0572], ["Ga", 0.0001, 0.8333, 0.0565], ["Ga", 0.9991, 0.3333, 0.0572], ["N", 0.0, 0.5, 0.0706], ["N", 0.1667, 0.8333, 0.0706], ["N", 0.0, 0.0, 0.0706], ["N", 0.1667, 0.3333, 0.0706], ["N", 0.3333, 0.6667, 0.0706], ["N", 0.3333, 0.1667, 0.0706], ["N", 0.5, 0.5, 0.0706], ["N", 0.6667, 0.8333, 0.0706], ["N", 0.5, 0.0, 0.0706], ["N", 0.6667, 0.3333, 0.0706], ["N", 0.8333, 0.6667, 0.0706], ["N", 0.8333, 0.1667, 0.0706], ["Ga", 0.0, 0.5, 0.1134], ["Ga", 0.1667, 0.8333, 0.1134], ["Ga", 0.0, 0.0, 0.1134], ["Ga", 0.1667, 0.3333, 0.1134], ["Ga", 0.3333, 0.6667, 0.1134], ["Ga", 0.3333, 0.1667, 0.1134], ["Ga", 0.5, 0.5, 0.1134], ["Ga", 0.6667, 0.8333, 0.1134], ["Ga", 0.5, 0.0, 0.1134], ["Ga", 0.6667, 0.3333, 0.1134], ["Ga", 0.8333, 0.6667, 0.1134], ["Ga", 0.8333, 0.1667, 0.1134], ["N", 0.1667, 0.6667, 0.1273], ["N", 0.3333, 1.0, 0.1273], ["N", 0.1667, 0.1667, 0.1273], ["N", 0.3333, 0.5, 0.1273], ["N", 0.5, 0.8333, 0.1273], ["N", 0.5, 0.3333, 0.1273], ["N", 0.6667, 0.6667, 0.1273], ["N", 0.8333, 1.0, 0.1273], ["N", 0.6667, 0.1667, 0.1273], ["N", 0.8333, 0.5, 0.1273], ["N", 0.0, 0.8333, 0.1273], ["N", 1.0, 0.3333, 0.1273], ["Ga", 0.1667, 0.6667, 0.17], ["Ga", 0.3333, 1.0, 0.17], ["Ga", 0.1667, 0.1667, 0.17], ["Ga", 0.3333, 0.5, 0.17], ["Ga", 0.5, 0.8333, 0.17], ["Ga", 0.5, 0.3333, 0.17], ["Ga", 0.6667, 0.6667, 0.17], ["Ga", 0.8333, 1.0, 0.17], ["Ga", 0.6667, 0.1667, 0.17], ["Ga", 0.8333, 0.5, 0.17], ["Ga", 0.0, 0.8333, 0.17], ["Ga", 1.0, 0.3333, 0.17], ["N", 0.0, 0.5, 0.184], ["N", 0.1667, 0.8333, 0.184], ["N", 0.0, 0.0, 0.184], ["N", 0.1667, 0.3333, 0.184], ["N", 0.3333, 0.6667, 0.184], ["N", 0.3333, 0.1667, 0.184], ["N", 0.5, 0.5, 0.184], ["N", 0.6667, 0.8333, 0.184], ["N", 0.5, 0.0, 0.184], ["N", 0.6667, 0.3333, 0.184], ["N", 0.8333, 0.6667, 0.184], ["N", 0.8333, 0.1667, 0.184], ["Ga", 0.0, 0.5, 0.2267], ["Ga", 0.1667, 0.8333, 0.2267], ["Ga", 0.0, 0.0, 0.2267], ["Ga", 0.1667, 0.3333, 0.2267], ["Ga", 0.3333, 0.6667, 0.2267], ["Ga", 0.3333, 0.1667, 0.2267], ["Ga", 0.5, 0.5, 0.2267], ["Ga", 0.6667, 0.8333, 0.2267], ["Ga", 0.5, 0.0, 0.2267], ["Ga", 0.6667, 0.3333, 0.2267], ["Ga", 0.8333, 0.6667, 0.2267], ["Ga", 0.8333, 0.1667, 0.2267], ["N", 0.1667, 0.6667, 0.2407], ["N", 0.3333, 1.0, 0.2407], ["N", 0.1667, 0.1667, 0.2407], ["N", 0.3333, 0.5, 0.2407], ["N", 0.5, 0.8333, 0.2407], ["N", 0.5, 0.3333, 0.2407], ["N", 0.6667, 0.6667, 0.2407], ["N", 0.8333, 1.0, 0.2407], ["N", 0.6667, 0.1667, 0.2407], ["N", 0.8333, 0.5, 0.2407], ["N", 0.0, 0.8333, 0.2407], ["N", 1.0, 0.3333, 0.2407], ["H", 0.3333, 1.0, 0.263], ["H", 0.1667, 0.1667, 0.263], ["H", 0.3333, 0.5, 0.263], ["H", 0.5, 0.8333, 0.263], ["H", 0.6667, 0.6667, 0.263], ["H", 0.6667, 0.1667, 0.263], ["H", 0.8333, 0.5, 0.263], ["H", 0.0, 0.8333, 0.263], ["H", 1.0, 0.3333, 0.263], ["Hf", 0.7048, 0.1628, 0.7939], ["O", 0.0337, 0.8065, 0.7074], ["O", 0.5725, 0.7891, 0.8471], ["O", 0.847, 0.6543, 0.6523], ["O", 0.0518, 0.4402, 0.9152], ["Hf", 0.6667, 0.9788, 0.6726], ["Hf", 0.8547, 0.372, 0.9369], ["O", 0.6918, 0.3785, 0.9594], ["O", 0.0362, 0.9303, 0.9002], ["O", 0.8585, 0.4029, 0.8558], ["N", 0.6778, 0.7068, 0.9098], ["O", 0.0642, 0.3055, 0.8612], ["Hf", 0.684, 0.3567, 0.8796], ["O", 0.5585, 0.5461, 0.8475], ["O", 0.3542, 0.9877, 0.7005], ["Sr", 0.4701, 0.9517, 0.855], ["Hf", 0.8135, 0.9491, 0.7469], ["O", 0.6244, 0.4593, 0.7535], ["O", 0.3098, 0.3808, 0.8334], ["O", 0.7299, 0.575, 0.8054], ["O", 0.6685, 0.9979, 0.7592], ["O", 0.8261, 0.4752, 0.7025], ["Sr", 0.9793, 0.5434, 0.8095], ["Sr", 0.3607, 0.6073, 0.7516], ["N", 0.8349, 0.845, 0.7854], ["Hf", 0.5049, 0.1562, 0.673], ["O", 0.3277, 0.4781, 0.7048], ["O", 0.2149, 0.5879, 0.8359], ["O", 0.2475, 0.2616, 0.9039], ["N", 0.8436, 0.1566, 0.6558], ["O", 0.3307, 0.1555, 0.654], ["Hf", 0.2888, 0.4236, 0.935], ["Hf", 0.0054, 0.3343, 0.7563], ["Hf", 0.9972, 0.1435, 0.6864], ["O", 0.2062, 0.7067, 0.8957], ["Hf", 0.7243, 0.8442, 0.8785], ["O", 0.8467, 0.8285, 0.8473], ["Hf", 0.0663, 0.1091, 0.8871], ["N", 0.8589, 0.0563, 0.8933], ["N", 0.1731, 0.6626, 0.7025], ["Hf", 0.5367, 0.3698, 0.8116], ["N", 0.1622, 0.8225, 0.6543], ["Hf", 0.6859, 0.7248, 0.8165], ["N", 0.3236, 0.6445, 0.9545], ["N", 0.9939, 0.1355, 0.7389], ["Hf", 0.8547, 0.221, 0.864], ["N", 0.8372, 0.6956, 0.9593], ["O", 0.548, 0.3958, 0.9042], ["Hf", 0.6576, 0.3266, 0.7319], ["Hf", 0.5133, 0.9895, 0.7328], ["Hf", 0.1712, 0.5258, 0.879], ["N", 0.4972, 0.9855, 0.6511], ["Hf", 0.115, 0.2629, 0.8152], ["O", 0.6538, 0.8226, 0.6499], ["Hf", 0.5172, 0.7197, 0.9298], ["O", 0.8144, 0.5024, 0.9097], ["O", 0.3682, 0.2155, 0.7889], ["N", 0.3524, 0.5405, 0.8933], ["O", 0.6441, 0.8777, 0.9578], ["N", 0.8162, 0.1919, 0.9579], ["Hf", 0.3273, 0.0103, 0.787], ["O", 0.3394, 0.8493, 0.7561], ["Hf", 0.1846, 0.164, 0.7525], ["Hf", 0.3502, 0.3398, 0.6791], ["Hf", 0.331, 0.8151, 0.6743], ["O", 0.084, 0.0956, 0.7916], ["Hf", 0.0066, 0.8598, 0.9412], ["O", 0.1515, 0.3167, 0.9632], ["Sr", 0.6747, 0.6664, 0.6819], ["O", 0.0016, 0.3387, 0.7034], ["O", 0.311, 0.6461, 0.6518], ["N", 0.6553, 0.1567, 0.7014], ["Hf", 0.681, 0.5473, 0.935], ["O", 0.1144, 0.5472, 0.7589], ["N", 0.017, 0.0051, 0.6586], ["O", 0.6752, 0.307, 0.6506], ["O", 0.7205, 0.0938, 0.8359], ["O", 0.8034, 0.977, 0.7017], ["N", 0.4865, 0.514, 0.9543], ["O", 0.2005, 0.3478, 0.772], ["O", 0.5668, 0.8841, 0.9021], ["Hf", 0.7798, 0.6512, 0.7625], ["N", 0.1647, 0.831, 0.9566], ["Hf", 0.1786, 0.4904, 0.6809], ["O", 0.9993, 0.4871, 0.6542], ["Hf", 0.8294, 0.3137, 0.6779], ["O", 0.737, 0.75, 0.7314], ["N", 0.171, 0.3224, 0.6577], ["Hf", 0.7276, 0.053, 0.9258], ["O", 0.1917, 0.9815, 0.7519], ["O", 0.5221, 0.1496, 0.7542], ["N", 0.4979, 0.6365, 0.7949], ["O", 0.1988, 0.1629, 0.7049], ["O", 0.0862, 0.0944, 0.8449], ["Hf", 0.4162, 0.3809, 0.8736], ["Hf", 0.1633, 0.6624, 0.9379], ["O", 0.8062, 0.3005, 0.7543], ["Hf", 0.0137, 0.9253, 0.8165], ["N", 0.1647, 0.8802, 0.8126], ["Hf", 0.4016, 0.5955, 0.8326], ["O", 0.9978, 0.5208, 0.9634], ["O", 0.4935, 0.4766, 0.6524], ["N", 0.7191, 0.2105, 0.9001], ["O", 0.4974, 0.0222, 0.8056], ["N", 0.9446, 0.2749, 0.8], ["N", 0.5065, 0.2789, 0.8519], ["O", 0.0155, 0.0161, 0.9613], ["Hf", 0.1376, 0.7485, 0.7404], ["O", 0.5018, 0.3054, 0.701], ["Hf", 0.157, 0.9783, 0.6805], ["Hf", 0.9893, 0.6498, 0.6779], ["O", 0.5017, 0.8452, 0.7026], ["O", 0.9599, 0.6627, 0.7627], ["O", 0.6815, 0.3199, 0.804]]}, "structure_after_r2scan": {"lattice_angstrom": [[9.567, 5.524, 0.0], [-9.567, 5.524, 0.0], [0.0, 0.0, 45.821]], "sites_fractional": [["Ga", 0.0023, 0.4956, 0.6113], ["Ga", 0.1662, 0.8306, 0.613], ["Ga", 0.0009, 0.9958, 0.6171], ["Ga", 0.1675, 0.3264, 0.6156], ["Ga", 0.3333, 0.6599, 0.6106], ["Ga", 0.3312, 0.1607, 0.6113], ["Ga", 0.5006, 0.4947, 0.6122], ["Ga", 0.6669, 0.828, 0.6099], ["Ga", 0.5014, 0.9945, 0.6103], ["Ga", 0.6699, 0.3278, 0.6101], ["Ga", 0.8366, 0.6642, 0.612], ["Ga", 0.8377, 0.1616, 0.6137], ["N", 0.1666, 0.6635, 0.5982], ["N", 0.3332, 0.9961, 0.5978], ["N", 0.1654, 0.1617, 0.5993], ["N", 0.3327, 0.4927, 0.5987], ["N", 0.4985, 0.8261, 0.5969], ["N", 0.5009, 0.3274, 0.5984], ["N", 0.6678, 0.6601, 0.5983], ["N", 0.8374, 0.9962, 0.5988], ["N", 0.6714, 0.1615, 0.5974], ["N", 0.8359, 0.4966, 0.5982], ["N", 0.0009, 0.8326, 0.5989], ["N", 0.0033, 0.3295, 0.5992], ["Ga", 0.1665, 0.6668, 0.5556], ["Ga", 0.3328, 0.9994, 0.5555], ["Ga", 0.1654, 0.1658, 0.5566], ["Ga", 0.3325, 0.4981, 0.5561], ["Ga", 0.4996, 0.8324, 0.5549], ["Ga", 0.4997, 0.3324, 0.5556], ["Ga", 0.6669, 0.6655, 0.5556], ["Ga", 0.8353, 0.0004, 0.5563], ["Ga", 0.668, 0.1658, 0.5554], ["Ga", 0.8341, 0.5001, 0.5555], ["Ga", 0.0004, 0.8347, 0.5564], ["Ga", 0.0007, 0.3324, 0.5563], ["N", 0.0, 0.5, 0.5417], ["N", 0.1667, 0.8333, 0.5417], ["N", 0.0, 0.0, 0.5417], ["N", 0.1667, 0.3333, 0.5417], ["N", 0.3333, 0.6667, 0.5417], ["N", 0.3333, 0.1667, 0.5417], ["N", 0.5, 0.5, 0.5417], ["N", 0.6667, 0.8333, 0.5417], ["N", 0.5, 0.0, 0.5417], ["N", 0.6667, 0.3333, 0.5417], ["N", 0.8333, 0.6667, 0.5417], ["N", 0.8333, 0.1667, 0.5417], ["Ga", 0.0, 0.5, 0.499], ["Ga", 0.1667, 0.8333, 0.499], ["Ga", 0.0, 0.0, 0.499], ["Ga", 0.1667, 0.3333, 0.499], ["Ga", 0.3333, 0.6667, 0.499], ["Ga", 0.3333, 0.1667, 0.499], ["Ga", 0.5, 0.5, 0.499], ["Ga", 0.6667, 0.8333, 0.499], ["Ga", 0.5, 0.0, 0.499], ["Ga", 0.6667, 0.3333, 0.499], ["Ga", 0.8333, 0.6667, 0.499], ["Ga", 0.8333, 0.1667, 0.499], ["N", 0.1667, 0.6667, 0.485], ["N", 0.3333, 1.0, 0.485], ["N", 0.1667, 0.1667, 0.485], ["N", 0.3333, 0.5, 0.485], ["N", 0.5, 0.8333, 0.485], ["N", 0.5, 0.3333, 0.485], ["N", 0.6667, 0.6667, 0.485], ["N", 0.8333, 1.0, 0.485], ["N", 0.6667, 0.1667, 0.485], ["N", 0.8333, 0.5, 0.485], ["N", 0.0, 0.8333, 0.485], ["N", 1.0, 0.3333, 0.485], ["Ga", 0.1667, 0.6667, 0.4423], ["Ga", 0.3333, 1.0, 0.4423], ["Ga", 0.1667, 0.1667, 0.4423], ["Ga", 0.3333, 0.5, 0.4423], ["Ga", 0.5, 0.8333, 0.4423], ["Ga", 0.5, 0.3333, 0.4423], ["Ga", 0.6667, 0.6667, 0.4423], ["Ga", 0.8333, 1.0, 0.4423], ["Ga", 0.6667, 0.1667, 0.4423], ["Ga", 0.8333, 0.5, 0.4423], ["Ga", 0.0, 0.8333, 0.4423], ["Ga", 1.0, 0.3333, 0.4423], ["N", 0.0, 0.5, 0.4283], ["N", 0.1667, 0.8333, 0.4283], ["N", 0.0, 0.0, 0.4283], ["N", 0.1667, 0.3333, 0.4283], ["N", 0.3333, 0.6667, 0.4283], ["N", 0.3333, 0.1667, 0.4283], ["N", 0.5, 0.5, 0.4283], ["N", 0.6667, 0.8333, 0.4283], ["N", 0.5, 0.0, 0.4283], ["N", 0.6667, 0.3333, 0.4283], ["N", 0.8333, 0.6667, 0.4283], ["N", 0.8333, 0.1667, 0.4283], ["Ga", 0.0, 0.5, 0.3856], ["Ga", 0.1667, 0.8333, 0.3856], ["Ga", 0.0, 0.0, 0.3856], ["Ga", 0.1667, 0.3333, 0.3856], ["Ga", 0.3333, 0.6667, 0.3856], ["Ga", 0.3333, 0.1667, 0.3856], ["Ga", 0.5, 0.5, 0.3856], ["Ga", 0.6667, 0.8333, 0.3856], ["Ga", 0.5, 0.0, 0.3856], ["Ga", 0.6667, 0.3333, 0.3856], ["Ga", 0.8333, 0.6667, 0.3856], ["Ga", 0.8333, 0.1667, 0.3856], ["N", 0.1667, 0.6667, 0.3716], ["N", 0.3333, 1.0, 0.3716], ["N", 0.1667, 0.1667, 0.3716], ["N", 0.3333, 0.5, 0.3716], ["N", 0.5, 0.8333, 0.3716], ["N", 0.5, 0.3333, 0.3716], ["N", 0.6667, 0.6667, 0.3716], ["N", 0.8333, 1.0, 0.3716], ["N", 0.6667, 0.1667, 0.3716], ["N", 0.8333, 0.5, 0.3716], ["N", 0.0, 0.8333, 0.3716], ["N", 1.0, 0.3333, 0.3716], ["H", 0.3333, 1.0, 0.3494], ["H", 0.1667, 0.1667, 0.3494], ["H", 0.3333, 0.5, 0.3494], ["H", 0.5, 0.8333, 0.3494], ["H", 0.6667, 0.6667, 0.3494], ["H", 0.6667, 0.1667, 0.3494], ["H", 0.8333, 0.5, 0.3494], ["H", 0.0, 0.8333, 0.3494], ["H", 1.0, 0.3333, 0.3494], ["Ga", 0.9986, 0.5061, 0.0035], ["Ga", 0.1629, 0.8331, 0.9974], ["Ga", 0.0001, 0.0047, 0.0006], ["Ga", 0.1624, 0.336, 0.0014], ["Ga", 0.3292, 0.6635, 0.9968], ["Ga", 0.332, 0.1724, 0.0069], ["Ga", 0.4969, 0.5091, 0.9964], ["Ga", 0.6672, 0.8429, 0.9972], ["Ga", 0.5013, 0.003, 0.0065], ["Ga", 0.6695, 0.3437, 0.9989], ["Ga", 0.8344, 0.6743, 0.9989], ["Ga", 0.8352, 0.1747, 0.9971], ["N", 0.1706, 0.6728, 0.0141], ["N", 0.3321, 0.0031, 0.0133], ["N", 0.1659, 0.1705, 0.0155], ["N", 0.3321, 0.5027, 0.014], ["N", 0.4961, 0.8331, 0.0132], ["N", 0.5001, 0.341, 0.0127], ["N", 0.6632, 0.674, 0.0127], ["N", 0.8321, 0.0066, 0.0128], ["N", 0.6656, 0.1733, 0.0136], ["N", 0.831, 0.5065, 0.0153], ["N", 0.0027, 0.839, 0.0147], ["N", 0.9966, 0.3362, 0.0149], ["Ga", 0.1683, 0.6678, 0.0563], ["Ga", 0.3312, 0.9982, 0.0575], ["Ga", 0.1645, 0.1668, 0.0578], ["Ga", 0.3339, 0.5009, 0.056], ["Ga", 0.4994, 0.8303, 0.0565], ["Ga", 0.5025, 0.3373, 0.0565], ["Ga", 0.6664, 0.6678, 0.0553], ["Ga", 0.8324, 0.0005, 0.0557], ["Ga", 0.6691, 0.1697, 0.0567], ["Ga", 0.8333, 0.5018, 0.057], ["Ga", 0.9999, 0.8332, 0.0563], ["Ga", 0.9992, 0.3332, 0.0568], ["N", 0.0, 0.5, 0.0706], ["N", 0.1667, 0.8333, 0.0706], ["N", 0.0, 0.0, 0.0706], ["N", 0.1667, 0.3333, 0.0706], ["N", 0.3333, 0.6667, 0.0706], ["N", 0.3333, 0.1667, 0.0706], ["N", 0.5, 0.5, 0.0706], ["N", 0.6667, 0.8333, 0.0706], ["N", 0.5, 0.0, 0.0706], ["N", 0.6667, 0.3333, 0.0706], ["N", 0.8333, 0.6667, 0.0706], ["N", 0.8333, 0.1667, 0.0706], ["Ga", 0.0, 0.5, 0.1134], ["Ga", 0.1667, 0.8333, 0.1134], ["Ga", 0.0, 0.0, 0.1134], ["Ga", 0.1667, 0.3333, 0.1134], ["Ga", 0.3333, 0.6667, 0.1134], ["Ga", 0.3333, 0.1667, 0.1134], ["Ga", 0.5, 0.5, 0.1134], ["Ga", 0.6667, 0.8333, 0.1134], ["Ga", 0.5, 0.0, 0.1134], ["Ga", 0.6667, 0.3333, 0.1134], ["Ga", 0.8333, 0.6667, 0.1134], ["Ga", 0.8333, 0.1667, 0.1134], ["N", 0.1667, 0.6667, 0.1273], ["N", 0.3333, 1.0, 0.1273], ["N", 0.1667, 0.1667, 0.1273], ["N", 0.3333, 0.5, 0.1273], ["N", 0.5, 0.8333, 0.1273], ["N", 0.5, 0.3333, 0.1273], ["N", 0.6667, 0.6667, 0.1273], ["N", 0.8333, 1.0, 0.1273], ["N", 0.6667, 0.1667, 0.1273], ["N", 0.8333, 0.5, 0.1273], ["N", 0.0, 0.8333, 0.1273], ["N", 1.0, 0.3333, 0.1273], ["Ga", 0.1667, 0.6667, 0.17], ["Ga", 0.3333, 1.0, 0.17], ["Ga", 0.1667, 0.1667, 0.17], ["Ga", 0.3333, 0.5, 0.17], ["Ga", 0.5, 0.8333, 0.17], ["Ga", 0.5, 0.3333, 0.17], ["Ga", 0.6667, 0.6667, 0.17], ["Ga", 0.8333, 1.0, 0.17], ["Ga", 0.6667, 0.1667, 0.17], ["Ga", 0.8333, 0.5, 0.17], ["Ga", 0.0, 0.8333, 0.17], ["Ga", 1.0, 0.3333, 0.17], ["N", 0.0, 0.5, 0.184], ["N", 0.1667, 0.8333, 0.184], ["N", 0.0, 0.0, 0.184], ["N", 0.1667, 0.3333, 0.184], ["N", 0.3333, 0.6667, 0.184], ["N", 0.3333, 0.1667, 0.184], ["N", 0.5, 0.5, 0.184], ["N", 0.6667, 0.8333, 0.184], ["N", 0.5, 0.0, 0.184], ["N", 0.6667, 0.3333, 0.184], ["N", 0.8333, 0.6667, 0.184], ["N", 0.8333, 0.1667, 0.184], ["Ga", 0.0, 0.5, 0.2267], ["Ga", 0.1667, 0.8333, 0.2267], ["Ga", 0.0, 0.0, 0.2267], ["Ga", 0.1667, 0.3333, 0.2267], ["Ga", 0.3333, 0.6667, 0.2267], ["Ga", 0.3333, 0.1667, 0.2267], ["Ga", 0.5, 0.5, 0.2267], ["Ga", 0.6667, 0.8333, 0.2267], ["Ga", 0.5, 0.0, 0.2267], ["Ga", 0.6667, 0.3333, 0.2267], ["Ga", 0.8333, 0.6667, 0.2267], ["Ga", 0.8333, 0.1667, 0.2267], ["N", 0.1667, 0.6667, 0.2407], ["N", 0.3333, 1.0, 0.2407], ["N", 0.1667, 0.1667, 0.2407], ["N", 0.3333, 0.5, 0.2407], ["N", 0.5, 0.8333, 0.2407], ["N", 0.5, 0.3333, 0.2407], ["N", 0.6667, 0.6667, 0.2407], ["N", 0.8333, 1.0, 0.2407], ["N", 0.6667, 0.1667, 0.2407], ["N", 0.8333, 0.5, 0.2407], ["N", 0.0, 0.8333, 0.2407], ["N", 1.0, 0.3333, 0.2407], ["H", 0.3333, 1.0, 0.263], ["H", 0.1667, 0.1667, 0.263], ["H", 0.3333, 0.5, 0.263], ["H", 0.5, 0.8333, 0.263], ["H", 0.6667, 0.6667, 0.263], ["H", 0.6667, 0.1667, 0.263], ["H", 0.8333, 0.5, 0.263], ["H", 0.0, 0.8333, 0.263], ["H", 1.0, 0.3333, 0.263], ["Hf", 0.707, 0.1641, 0.7933], ["O", 0.0342, 0.8047, 0.7074], ["O", 0.5715, 0.7951, 0.8464], ["O", 0.8486, 0.6559, 0.6521], ["O", 0.0451, 0.4461, 0.9144], ["Hf", 0.6698, 0.9791, 0.6727], ["Hf", 0.852, 0.3747, 0.937], ["O", 0.6902, 0.3812, 0.9596], ["O", 0.0377, 0.9349, 0.8998], ["O", 0.8601, 0.4063, 0.8557], ["N", 0.6756, 0.711, 0.9097], ["O", 0.0656, 0.307, 0.8617], ["Hf", 0.6866, 0.3623, 0.8792], ["O", 0.5578, 0.5562, 0.8477], ["O", 0.3581, 0.9899, 0.7002], ["Sr", 0.4667, 0.9579, 0.8549], ["Hf", 0.816, 0.9507, 0.7468], ["O", 0.6253, 0.4595, 0.7542], ["O", 0.3118, 0.3866, 0.8326], ["O", 0.7283, 0.5788, 0.8053], ["O", 0.6719, 0.0003, 0.7591], ["O", 0.8284, 0.4765, 0.7023], ["Sr", 0.9769, 0.5394, 0.8092], ["Sr", 0.366, 0.6113, 0.7504], ["N", 0.84, 0.8481, 0.785], ["Hf", 0.5069, 0.1571, 0.6732], ["O", 0.3296, 0.4784, 0.7042], ["O", 0.2142, 0.5893, 0.8364], ["O", 0.2514, 0.2618, 0.9032], ["N", 0.8464, 0.1574, 0.6558], ["O", 0.3343, 0.1577, 0.6537], ["Hf", 0.2947, 0.4197, 0.9345], ["Hf", 0.0094, 0.3354, 0.7557], ["Hf", 0.9996, 0.1439, 0.6868], ["O", 0.2123, 0.711, 0.8963], ["Hf", 0.7228, 0.8477, 0.8779], ["O", 0.8461, 0.8341, 0.8469], ["Hf", 0.0666, 0.1132, 0.8867], ["N", 0.8576, 0.0597, 0.893], ["N", 0.1753, 0.6628, 0.7021], ["Hf", 0.5418, 0.3729, 0.8096], ["N", 0.1649, 0.8247, 0.6545], ["Hf", 0.6863, 0.7316, 0.8157], ["N", 0.3214, 0.6426, 0.9548], ["N", 0.9971, 0.1373, 0.7382], ["Hf", 0.8557, 0.2245, 0.864], ["N", 0.8384, 0.6996, 0.9591], ["O", 0.5482, 0.4006, 0.9035], ["Hf", 0.6619, 0.3293, 0.7322], ["Hf", 0.5155, 0.9905, 0.7327], ["Hf", 0.1718, 0.5282, 0.8792], ["N", 0.4996, 0.9859, 0.6512], ["Hf", 0.1177, 0.2643, 0.8148], ["O", 0.6569, 0.8238, 0.6497], ["Hf", 0.5111, 0.7217, 0.9288], ["O", 0.8144, 0.5059, 0.9096], ["O", 0.3714, 0.2184, 0.7875], ["N", 0.3515, 0.5427, 0.8946], ["O", 0.6371, 0.878, 0.9578], ["N", 0.8156, 0.1933, 0.9574], ["Hf", 0.3289, 0.0111, 0.7865], ["O", 0.3411, 0.8517, 0.756], ["Hf", 0.1886, 0.1657, 0.7523], ["Hf", 0.354, 0.3408, 0.679], ["Hf", 0.3337, 0.8158, 0.6745], ["O", 0.0866, 0.0965, 0.7912], ["Hf", 0.0087, 0.8617, 0.9406], ["O", 0.153, 0.3164, 0.9624], ["Sr", 0.6763, 0.6681, 0.6825], ["O", 0.0044, 0.3397, 0.703], ["O", 0.3126, 0.6479, 0.6515], ["N", 0.6584, 0.1582, 0.7012], ["Hf", 0.6807, 0.553, 0.9342], ["O", 0.1186, 0.5504, 0.7582], ["N", 0.0212, 0.006, 0.6587], ["O", 0.6772, 0.3068, 0.6505], ["O", 0.7223, 0.0997, 0.8358], ["O", 0.8059, 0.976, 0.7015], ["N", 0.4885, 0.5148, 0.9546], ["O", 0.2028, 0.3495, 0.7715], ["O", 0.5651, 0.8861, 0.9015], ["Hf", 0.7813, 0.6531, 0.7626], ["N", 0.1655, 0.8315, 0.9564], ["Hf", 0.1803, 0.4905, 0.6805], ["O", 0.0008, 0.4884, 0.6539], ["Hf", 0.8318, 0.3148, 0.678], ["O", 0.734, 0.7492, 0.7317], ["N", 0.1742, 0.3235, 0.6574], ["Hf", 0.7246, 0.0558, 0.925], ["O", 0.1958, 0.9848, 0.751], ["O", 0.5291, 0.1521, 0.7542], ["N", 0.4998, 0.6432, 0.7942], ["O", 0.2015, 0.1647, 0.7046], ["O", 0.0893, 0.0975, 0.8447], ["Hf", 0.419, 0.3847, 0.8721], ["Hf", 0.1622, 0.6609, 0.9378], ["O", 0.8116, 0.3037, 0.7537], ["Hf", 0.0178, 0.9287, 0.8167], ["N", 0.1697, 0.8849, 0.8129], ["Hf", 0.4028, 0.602, 0.8316], ["O", 0.9969, 0.5202, 0.9637], ["O", 0.4962, 0.4785, 0.6522], ["N", 0.7171, 0.2133, 0.9], ["O", 0.4993, 0.0248, 0.8051], ["N", 0.9478, 0.2761, 0.7994], ["N", 0.5123, 0.2872, 0.8505], ["O", 0.0241, 0.0181, 0.9615], ["Hf", 0.1387, 0.7444, 0.7407], ["O", 0.5061, 0.3085, 0.7009], ["Hf", 0.1593, 0.9781, 0.6813], ["Hf", 0.9898, 0.6503, 0.6779], ["O", 0.5047, 0.8459, 0.7027], ["O", 0.9597, 0.6619, 0.7627], ["O", 0.6866, 0.3237, 0.8026]]}, "definitions": "The barrier for holes is the channel's valence edge less the insulator's, and that for electrons is the insulator's conduction edge less the channel's. By our own rule, the glass's valence edge passes over one filled level for every 20 anions, which in oxides usually puts it 0.2 to 0.7 eV under the highest, and with nitrogen can put it further. Its conduction edge passes over up to as many empty levels that are spread over fewer than ten atoms.", "run_times": ["r²SCAN and HSE06 on the channel's crystal (4 atoms): 11 s on 16 vCPUs (Intel Xeon).", "melt, quench and vibrations of the glass with PET-MAD, 6 runs (106 atoms): 1,792 to 1,857 s each on 4 vCPUs (AMD EPYC).", "r²SCAN relaxation of the glass in the DFT code, 6 runs (106 atoms): 290 to 1,511 s each on 16 vCPUs (AMD EPYC, Intel Xeon).", "levels of the glass in the DFT code, once with HSE06 and twice with dielectric-dependent PBE0, 6 runs (106 atoms): 630 to 1,438 s each on 16 vCPUs (AMD EPYC, Intel Xeon).", "melt and quench of the insulator on the channel with PET-MAD, 10 runs (282 atoms): 533 to 1,415 s each on 16 vCPUs (AMD EPYC, Intel Xeon).", "r²SCAN relaxation of the stack in the DFT code, 10 runs (372 atoms): 473 to 974 s each on 16 vCPUs (AMD EPYC, Intel Xeon)."]}